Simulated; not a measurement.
{"formula": "InP", "space_group": "F-43m", "property": "point defect", "of": {"defect": "Al on In's site"}, "method": {"name": "r²SCAN+rVV10 supercell at one k-point, searched from several starting structures in PBEsol, corrected for its size, and set against HSE06's band edges, with the energies of the states that are stable or nearly so from a larger supercell of 128 atoms", "program": "VASP 6.6.1, with our DFT code for the band edges and the permittivity, and pydefect 0.10.1 for the correction", "known_error": "This sort of defect wasn't checked systematically, but donors' levels deeper than 0.1 eV were 0.4 eV from measured ones on average, and anion vacancies' 0.6 eV; formation energies were 0.5 eV off for Schottky and Frenkel pairs, nearly all in halides, and a like calculation of neutral oxygen vacancies was 0.8 eV off; those tests had no larger supercell."}, "notes": ["Charges from +2 to −2 were calculated, in a supercell of 54 atoms whose images lie 12.5 Å apart. There, at one mean-value k-point, away from Γ, VASP relaxed 17 defect structures with PBEsol, and then, with r²SCAN+rVV10, the best at each charge that the defect held. A relaxation stops, often at its first step in the second functional, once it is predicted to gain under 4 meV more in the first or 8 meV in the second, and that gain is counted. One that runs out of steps may have up to 50 meV left. The size correction (after Kumagai and Oba) uses a static permittivity of 12.5.", "An electron that might trap itself beside it wasn't sought. Only the nearest neighbours are listed, so longer bonds may be left out."], "caution": "Some of these results are doubtful; see the notes after them.", "structure": {"cell": {"a": 5.886}, "sites": [["In", "4a", 0, 0, 0], ["P", "4c", 0.25, 0.25, 0.25]], "relaxed_in": "r²SCAN+rVV10", "starting_structure": "a measured one from the Crystallography Open Database"}, "values": {"host_band_gap_eV": 1.42, "stable_charges": [0], "transition_levels": [], "formation_energy_with_fermi_level_at_valence_band_top_eV": {"0": 0.1}, "formation_energy_with_fermi_level_in_mid_gap_eV": 0.1, "growth_for_these_energies": {"favours_the_defect": "most", "chemical_potentials_from_elements_at_0_K_eV": {"Al": -0.76, "In": 0.0}, "in_equilibrium_with": ["solid InAlP₂ from Alexandria"]}}, "ground_state": {"method": "r²SCAN+rVV10", "program": "our DFT code", "energy_above_hull_meV_per_atom": 0, "magnetic_order": "none"}, "notes_on_the_results": {"notes": ["Aligned by the mean electrostatic potential, HSE06's valence-band top lies 0.23 eV below r²SCAN+rVV10's, and its conduction-band bottom 0.12 eV above r²SCAN+rVV10's, whose gap is 1.06 eV with the supercell's settings. Unless it is said below, a deep level stays put while those edges move, so its depth changes by that edge's shift.", "With r²SCAN+rVV10, VASP also relaxed the states that are stable or nearly so in a larger supercell, of 128 atoms whose images lie 16.6 Å apart, and corrected them likewise. That changed their energies by −0.03 eV at 0. The results include those changes, while the structures and any other state's energy are the first cell's. Counting from the valence-band top, the first cell alone gave no level in the gap.", "The defect is neutral at every Fermi level, with no level in the gap.", "At a charge of 0, it has 4 P at 2.39 Å, where In had 4 P at 2.55 Å.", "With the Fermi level at the valence-band top, the formation energy is 1.74 eV at a charge of +2. By these runs that charge is never stable, and in a larger cell the defect may not keep it.", "The functionals r²SCAN+rVV10, HSE06 and DD-RSH-CAM agree that this defect stays neutral, with no donor or acceptor level. These results aren't independent: each hybrid starts from r²SCAN+rVV10's structures and spins and tries no other charge, and r²SCAN+rVV10 takes HSE06's band edges.", "Across a series of dopants on In's site in this crystal, r²SCAN+rVV10, HSE06 and DD-RSH-CAM mostly agree on the trend of the levels that all three give as values. Among 12 dopants, 31 pairs of those levels have the same charges and lie at least 5% of the gap apart in some functional, and all three put 28 of these pairs in the same order. That leaves out any level that one of them doesn't settle, on which they may agree less. On whether a dopant can turn positive, negative, both or neither anywhere in the gap, they agree for 19 of the 21 whose stable charges all three give.", "The remaining notes are on the crystal's structure and ground state.", "At its size, the gap in r²SCAN+rVV10 is typically 20 to 40% too narrow, by our tests, and can be under half the real one."]}, "run_times": {"this_property": ["Our DFT code, r²SCAN single point, 2 runs (2 atoms): 2 s (6×6×6 k-mesh) and 3 s (9×9×9 k-mesh) on 4 vCPUs (Intel Xeon).", "Our DFT code, r²SCAN single point with band energies, 3 runs (2 atoms): from 4 s (7×7×7 k-mesh, bands at 4 k-points) to 7 s (6×6×6 k-mesh, bands at 45 k-points) on 4 vCPUs, summing to 17 s.", "Our DFT code, HSE06 single point with band energies (2 atoms, 7×7×7 k-mesh, bands at 2 k-points): 11 s on 16 vCPUs (AMD EPYC).", "Our DFT code, r²SCAN DFPT Γ-point phonons, permittivity and Born charges with their ground state (2 atoms, 432 k-points, 2,000-point k-mesh for the density and further k-points of its own for the field's response): 14 s on 4 vCPUs (AMD EPYC).", "pydefect, finite-size charge corrections, 14 runs: 2 to 3 s each on 4 vCPUs (Intel Xeon), summing to 30 s.", "Its runs, timed or not, include those on the perfect crystal, and any on an element, but not those behind its hull of competing phases."]}}